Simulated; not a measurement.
{"property": "adsorption energy", "adsorbate": "InCl3", "adsorbate_name": "indium trichloride", "adsorbate_formula": "Cl3In", "surface": "bare Cu(111)", "series": ["Adsorption of compounds of In on bare Cu(111), changing the ligands", "Adsorption of the compounds MCl3 on bare Cu(111), changing the central atom M", "Adsorption of InCl3 on the close-packed faces of bare metals, changing the metal", "Adsorption of InCl3 on the metals, nitrides and oxides that meet in selective deposition, changing the surface"], "definition": "The energy of the slab with one adsorbate, less those of the relaxed clean slab and the free adsorbate, so that a negative one means binding. It has no zero-point, thermal or spin–orbit term.", "method": "Plane-wave PAW DFT, with a dipole correction and Gaussian smearing of 0.2 eV, extrapolated to none. r²SCAN+rVV10 relaxed the slabs at a cutoff of 570 eV with a shifted 2×2 mesh, and their energies are single points with a shifted 4×4 mesh. rev-vdW-DF2 and vdW-DF2 each relaxed the lowest structure and its references again, with no search of its own (so a looser form may be lower in it) and with the slab scaled to its own lattice, at 510 eV (570 for vdW-DF2). The free adsorbate is in a box, at Γ with 0.01 eV of smearing. The DFT code's cutoffs are the middle of a smooth edge, and its single points have its search for lower electronic states. The slab's runs have no spin.", "slab": "The slab was cut from the bulk crystal, with 4 atomic layers. The lowest 2 are held at the bulk's places. Its cell has 64 Cu, and one adsorbate on one side, which is 1.14 per nm².", "search": "The learned potential PET-MAD with D3 and another learned potential proposed poses from 208 starts and 48 further moves. DFT took a few steps in 12 trials, and went on to relax 3. The search was for the whole molecule, and didn't look for its reactions, whose products may lie much lower. Starts were put in contact, so a barrier may lie between the gas and a structure here.", "known_errors": "Against 16 measured energies of NH₃ and small organic molecules on Cu, Ag, Au and Pt, r²SCAN+rVV10 failed our check. It missed them by 0.22 eV on average (31% of their mean), always binding too strongly, and changes between like cases by 0.22 eV (42%). The other methods' errors in the energies were 11% in rev-vdW-DF2, 34% in vdW-DF2 and 55% in RPBE (4 cases). None of those adsorbates had Cl or In. Against the RPA on its own structures, on Cu, Ru, Mo and TiN, r²SCAN+rVV10 bound molecules more strongly by 0.42 eV on average (44%, in 38 cases), and atoms and radicals by 0.45 eV (12%, in 17). rev-vdW-DF2 did so by 21% and 13%. In 70 random cases, two searches that were at least as thorough as this one differed by over 0.05 eV in five (by up to 1.2 eV, or about 50%), and in a sixth only one of them found a minimum with the molecule whole. So a lower structure is missed in a few per cent or more. In 25 cases, 1.3 to 2 times the area moved the energy by 0.02 eV on average (1%), and 0.19 at most. On ten metallic faces two more held layers moved CO's and O's energies by 0.06 eV on average (2%), and by 0.13 at most.", "notes": ["The energies count from a single molecule, but its vapour can be largely dimers or larger clusters, from which it would bind less strongly."], "adsorption_energy_eV": {"r²SCAN+rVV10": -2.32, "rev-vdW-DF2": null, "vdW-DF2": null}, "why_null": {"rev-vdW-DF2": "It didn't keep this form in that functional. It is split into In (bonded to the surface's Cu) and 3 × Cl (bonded to the surface's Cu). Within the adsorbate 3 In–Cl bonds opened.", "vdW-DF2": "It didn't keep this form in that functional. It is split into In (with no bond to the surface) and 3 × Cl (bonded to the surface's Cu). Within the adsorbate 3 In–Cl bonds opened."}, "lower_product_from_another_start": {"about": "So in r²SCAN+rVV10 the whole adsorbate is at best metastable. The barrier to this wasn't calculated and may be high, and other products may lie lower.", "binding": "It is split into ClIn (bonded to the surface's Cu) and 2 × Cl (bonded to the surface's Cu). Within the adsorbate 2 In–Cl bonds opened.", "energy_from_the_same_zero_eV": {"r²SCAN+rVV10": -3.05, "rev-vdW-DF2": -2.56, "vdW-DF2": -1.76}}, "log10_of_the_desorption_rate_per_s": {"about": "Only an estimate, which takes the binding energy for the barrier. Its prefactor of 1e16 per second is assumed, and could be off by two or three powers of ten. Each 0.1 eV of error in the energy is about another, and r²SCAN+rVV10 mostly binds too strongly, so the true rate is probably higher. A reaction may come first.", "150 °C": {"r²SCAN+rVV10": -12}, "300 °C": {"r²SCAN+rVV10": -4}}, "in_r²SCAN+rVV10": {"geometry": {"about": "A bond here is a distance within 0.4 Å of the sum of two covalent radii, or 0.3 Å with H.", "binding": "Its In is bonded to 3 Cu of the surface; 3 of its Cl are each bonded to 1 Cu of the surface.", "bonds_to_the_surface": {"adsorbate In (which had bonds to 3 Cl) to surface Cu": {"ang": [2.63, 2.63, 2.63], "bond_index_ICOBI": [0.23, 0.23, 0.23]}, "adsorbate Cl (which had bonds to 1 In) to surface Cu": {"ang": [2.52, 2.53, 2.53], "bond_index_ICOBI": [0.13, 0.13, 0.13]}}, "height_of_its_lowest_In_over_the_outermost_Cu_ang": 2.06, "its_most_changed_bonds_free_and_adsorbed_ang": {"In–Cl": [[2.298, 2.503], [2.298, 2.498], [2.298, 2.498]]}, "angles_free_and_adsorbed_deg": {"at its bonded In": [[120.0, 120.0, 120.0], [114.4, 114.4, 115.1]]}, "largest_move_in_the_slab_but_for_H_ang": {"Cu": 0.18}, "shortest_distance_to_its_periodic_images_ang": 5.85}, "parts_of_the_energy_eV": {"straining_the_slab": 0.28, "straining_the_adsorbate": 0.94, "between_its_periodic_images_without_the_slab": 0.01, "joining_the_two_in_those_shapes": -3.55}, "rVV10's_term_within_the_whole_eV": -0.57, "bader_charges_e": {"net_on_the_adsorbate's_atoms": -0.56, "at_its_closest_bonds_before_and_after": {"adsorbate In (which had bonds to 3 Cl)": [1.62, 1.19], "adsorbate Cl (which had bonds to 1 In)": [-0.54, -0.58], "surface Cu": [-0.03, -0.06]}}, "dipole_of_the_free_adsorbate_debye": 0.0, "work_function_clean_and_covered_eV": [4.93, 5.37], "d_band_centre_of_the_clean_site_from_the_fermi_level_eV": {"Cu": -2.6}, "vibrations": {"about": "Harmonic and unscaled. The slab is fixed but for atoms bonded to the adsorbate (unless 6.5 or more times as heavy as their partner), so some modes are partly the slab's. The zero-point change is with all of it fixed. The adsorbed list has only modes with over 12% of their kinetic energy on the adsorbate, so it may lack the Cu–In stretching against the surface, in which mostly the slab's lighter atom moves. Modes against the surface are rough, and those under 100 cm⁻¹ aren't listed.", "free_per_cm": [392, 392, 344], "adsorbed_per_cm": [265, 263, 236, 227, 104], "change_of_zero_point_energy_on_adsorption_eV": 0.0}, "structure": {"about": "In Å, from the slab's nearest atom, with z along the outward normal.", "cell_ang": [[10.07, 0.0, 0.0], [-5.035, 8.721, 0.0], [0.0, 0.0, 27.0]], "adsorbate": ["In -2.53 1.46 1.89", "Cl -2.51 3.89 2.48", "Cl -4.62 0.23 2.48", "Cl -0.42 0.24 2.47"], "nearest_atoms_of_the_slab": ["Cu 0.00 0.00 0.00", "Cu -2.51 4.36 -0.01", "Cu -5.03 0.00 -0.01", "Cu -3.79 2.19 -0.29", "Cu -1.24 2.19 -0.29", "Cu -2.52 -0.02 -0.29", "Cu -1.26 -2.19 -0.19", "Cu 1.27 2.19 -0.19", "Cu -3.77 -2.20 -0.18", "Cu 0.02 4.37 -0.18", "Cu -5.05 4.36 -0.18", "Cu -6.30 2.19 -0.18"]}}, "orbital_levels_from_the_vacuum_eV": {"about": "An empty level within 1.2 eV of the vacuum is left out.", "r²SCAN+rVV10": {"free_adsorbate": {"highest_filled": -8.33, "lowest_empty": -3.54}}}, "runs_below": "They are those on the slab with its adsorbate, and any that ran out of memory. The references' had like inputs, and are left out with their warnings. The first steps were stopped after six on purpose, which the DFT code can call a failure.", "run_times": ["relaxations with a learned potential, and not DFT (68 atoms): 22 s on one shared H100.", "search for poses with the learned potential PET-MAD-S 1.6.0 and D3 (68 atoms): 491 s on 16 vCPUs (Intel Xeon).", "r²SCAN+rVV10 first steps from several poses in the DFT code, 4 runs (68 atoms): 309 to 784 s each on 8 vCPUs (AMD EPYC).", "r²SCAN+rVV10 relaxation, 2 runs (68 atoms): 83 to 342 s each on 8 vCPUs (AMD EPYC).", "r²SCAN+rVV10 forces at displaced structures, for vibrations, in the DFT code (68 atoms): 3,880 s on 8 vCPUs (AMD EPYC).", "r²SCAN+rVV10 single point, 2 runs (68 atoms): 400 to 655 s each on 16 vCPUs (AMD EPYC).", "rev-vdW-DF2 relaxation, 2 runs (68 atoms): 83 to 415 s each on 8 vCPUs (AMD EPYC).", "rev-vdW-DF2 single point, 2 runs (68 atoms): 76 to 79 s each on 16 vCPUs (AMD EPYC).", "vdW-DF2 relaxation, 2 runs (68 atoms): 376 to 558 s each on 8 vCPUs (AMD EPYC, Intel Xeon).", "vdW-DF2 single point, 2 runs (68 atoms): 92 to 93 s each on 16 vCPUs (AMD EPYC)."]}